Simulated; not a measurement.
{"formula": "Sc2AuSn", "space_group": "I4/mmm", "property": "Bader charges", "method": {"name": "r²SCAN, with Bader's analysis of the density", "program": "our DFT code", "known_error": "In our tests on over 100 crystals, our DFT code's and VASP's mean charges of an element differed by 0.01 e in the median, and by about 0.3 e at most, in perchlorates, where our DFT code's match a calculation with all the electrons."}, "notes": ["A Bader charge is not an oxidation state: in a salt it's usually smaller, and in an alloy it also counts how the atoms share the space.", "Our own script averages the atoms' charges, and gives any maximum of the density on a bond between two like atoms of a non-metal or metalloid to those atoms.", "Electrons between the atoms, as in an electride, count as an atom's unless the density has a maximum there.", "The values leave out spin–orbit coupling."], "caution": "The crystal's structure or ground state is in some doubt; see the notes after the results.", "structure": {"cell": {"a": 4.469, "c": 8.234}, "sites": [["Sc", "4d", 0, 0.5, 0.25], ["Au", "2a", 0, 0, 0], ["Sn", "2b", 0, 0, 0.5]], "relaxed_in": "r²SCAN", "starting_structure": "a calculated one from the Alexandria database"}, "values": {"mean_charges_e": {"Sc": 1.45, "Au": -1.82, "Sn": -1.08}, "mean_basin_volumes_Å3": {"Sc": 12.1, "Au": 29.5, "Sn": 28.6}}, "ground_state": {"method": "r²SCAN", "program": "our DFT code", "energy_above_hull_meV_per_atom": 107, "magnetic_order": "antiferromagnetic", "kind_of_order_is_decided_in_this_method": false}, "notes_on_the_results": {"notes": ["The remaining notes are on the crystal's structure and ground state.", "The magnetic order is undecided, since the lowest states are too close to rank with confidence. DFT often gives a metal weak moments that the real one lacks, so this one's may not be real."]}, "run_times": {"this_property": ["Our DFT code, r²SCAN single point with Bader charges (8 atoms, 1,600 k-points, spin-polarised): 71 s on 16 vCPUs (Intel Xeon)."]}}